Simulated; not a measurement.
{"formula": "K5NaI6", "space_group": "C2/m", "property": "electric field gradients and quadrupole couplings", "method": {"name": "r²SCAN+rVV10", "program": "dft", "known_error": "In our tests on 74 crystals, 83 quadrupole couplings of various elements lay typically 10% from the measured ones, and within 25% four times in five, though small ones can be far off."}, "notes": ["The gradients are for atoms at rest. Vzz is the tensor's principal value of largest size. A coupling is the size of eQVzz/h, for the isotope's tabulated quadrupole moment Q (Stone, IAEA, INDC(NDS)-0833, 2021). A site's number counts its element's sites in the structure's order.", "Spin–orbit coupling is left out, which can move the gradients at and beside I. In our tests it moved some heavy elements' by next to nothing, and Bi's in Bi₂Se₃ by over half.", "The remaining notes are on the crystal's structure and ground state.", "The gap of a halide in r²SCAN+rVV10 is typically 25 to 35% too narrow, by our tests.", "With spin–orbit coupling a gap in r²SCAN+rVV10 is usually too narrow, so it needn't be nearer the real one than the gap without."], "caution": "Some of these results are doubtful; see the notes after them.", "structure": {"cell": {"a": 8.468, "b": 14.659, "c": 8.459, "beta": 109.53}, "sites": [["K", "2a", 0, 0, 0], ["K", "4g", 0, 0.329, 0], ["K", "4h", 0, 0.1655, 0.5], ["Na", "2d", 0, 0.5, 0.5], ["I", "4i", 0.2627, 0, 0.7432], ["I", "8j", 0.2396, 0.3402, 0.7406]], "relaxed_in": "r²SCAN+rVV10", "starting_structure": "a calculated one from the Alexandria database"}, "values": {"sites": {"K1": {"Vzz_1e21_V_per_m2": 0.62, "asymmetry": 0.89, "isotope": "39K", "quadrupole_coupling_size_MHz": 0.906, "highest_NQR_line_MHz": 0.51}, "K2": {"Vzz_1e21_V_per_m2": -0.34, "asymmetry": 0.35, "isotope": "39K", "quadrupole_coupling_size_MHz": 0.502, "highest_NQR_line_MHz": 0.256}, "K3": {"Vzz_1e21_V_per_m2": 0.25, "asymmetry": 0.03, "isotope": "39K", "quadrupole_coupling_size_MHz": 0.369, "highest_NQR_line_MHz": 0.184}, "Na": {"Vzz_1e21_V_per_m2": -0.02, "asymmetry": 0.02, "isotope": "23Na", "quadrupole_coupling_size_MHz": 0.051, "highest_NQR_line_MHz": 0.025}, "I1": {"Vzz_1e21_V_per_m2": 3.28, "asymmetry": 0.54, "Vzz_axis": "along its bonds to K and Na", "isotope": "127I", "quadrupole_coupling_size_MHz": 54.6, "highest_NQR_line_MHz": 15.6}, "I2": {"Vzz_1e21_V_per_m2": 3.27, "asymmetry": 0.33, "Vzz_axis": "along its bonds to K and Na", "isotope": "127I", "quadrupole_coupling_size_MHz": 54.5, "highest_NQR_line_MHz": 16.0}}}, "ground_state": {"method": "r²SCAN+rVV10", "program": "dft", "energy_above_hull_meV_per_atom": 8, "magnetic_order": "none"}, "notes_on_the_results": {"notes": ["By Löwdin's projections, I1's p orbital along the axis of Vzz holds 1.91 electrons, and the two across it 1.92 each on average; I2's p orbital along the axis of Vzz holds 1.91 electrons, and the two across it 1.92 each on average. These counts move charge from anions to cations, so they compare only between sites with like neighbours, and to about 0.03 electron. In our tests an imbalance of under 0.2 electron followed the gradient poorly.", "Where the asymmetry is near 1, Vzz's sign and axis say little."]}, "run_times": {"this_property": ["r²SCAN+rVV10 single point with electric field gradients (12 atoms, 100 k-points): 23 s on 16 vCPUs (Intel Xeon).", "r²SCAN+rVV10 single point (12 atoms, 100 k-points): 26 s on 16 vCPUs (Intel Xeon).", "Together these used 13 vCPU-minutes."]}}